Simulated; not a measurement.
{"formula": "ZrPt2Al4", "space_group": "Pnma", "property": "orbital make-up of the electronic states", "method": {"name": "r²SCAN, with Löwdin's projections of the states", "program": "our DFT code", "known_error": "In our tests on 61 crystals, our DFT code and VASP agreed within 0.05 eV on a centre and 1 point on a share nine times in ten, but another choice of orbitals often changes a share by 10 to 60% of itself, and typically moves a centre by 0.1 eV, or by 0.3 for an early metal's d and 0.7 for a metal's p."}, "notes": ["Our DFT code projects the states on free atoms' orbitals, made orthogonal by Löwdin's method, and our own script averages over energy, so counts and shares are approximate.", "A shell's centre is the mean energy of the middle 80% of its filled states, over all its element's atoms, and its marks are the means around their 10% and 90% points. Its count includes its share of the bonds, so a formally empty shell has one too.", "Energies are from the Fermi level, and states are counted down to −12 eV, or −17 for Zr 4d and Al 3p. A shell may have gaps between its marks, so its centre is a mean and needn't be a level. Weight in a distant band can pull a mark far out, and the centre too.", "Densities of states are of both spins, and are converged to about 5%, except beside narrow peaks and in dips. Those at the Fermi level are averaged over about 0.1 eV, so beside a steep edge they take in its tail.", "The rest of the states lies in shells that aren't named, such as most elements' outer s, or in no orbital, as between the atoms. Most metals' empty p shells aren't projected on, so their neighbours' counts and shares take in part of that weight.", "These states are calculated without spin–orbit coupling, which would split Pt 5d."], "values": {"filled_shells": {"Zr 4d": {"electrons_per_atom": 3.2, "centre_eV": -2.14, "lower_mark_eV": -6.1, "upper_mark_eV": -0.3}, "Pt 5d": {"electrons_per_atom": 9.0, "centre_eV": -4.43, "lower_mark_eV": -6.0, "upper_mark_eV": -2.6}, "Al 3p": {"electrons_per_atom": 2.2, "centre_eV": -3.77, "lower_mark_eV": -7.8, "upper_mark_eV": -0.7}}, "states_at_the_fermi_level_per_eV_per_atom": 0.4, "mean_states_per_eV_per_atom_in_ranges_from_the_fermi_level": {"−1.5 to 0 eV": 0.49, "−0.3 to 0 eV": 0.46, "0 to 0.3 eV": 0.32, "0 to 1.5 eV": 0.25}, "shares_at_the_fermi_level_percent": {"Al 3p": 38, "Zr 4d": 38, "Pt 5d": 11, "the rest": 12}, "states_at_the_fermi_level_per_eV_per_atom_of_its_element": {"Zr 4d": 1.07, "Pt 5d": 0.16, "Al 3p": 0.27}}, "structure": {"cell": {"a": 16.778, "b": 4.171, "c": 6.614}, "sites": [["Zr", "4c", 0.1408, 0.25, 0.0099], ["Pt", "4c", 0.2157, 0.25, 0.5348], ["Pt", "4c", 0.4632, 0.25, 0.7451], ["Al", "4c", 0.0675, 0.25, 0.4794], ["Al", "4c", 0.3061, 0.25, 0.2357], ["Al", "4c", 0.3156, 0.25, 0.8237], ["Al", "4c", 0.4654, 0.25, 0.3609]], "relaxed_in": "r²SCAN", "starting_structure": "a calculated one from the Alexandria database"}, "ground_state": {"method": "r²SCAN", "program": "our DFT code", "energy_above_hull_meV_per_atom": 32, "magnetic_order": "none"}, "notes_on_the_results": {"notes": ["Within 1.5 eV of the Fermi level the density of states, per eV and atom and averaged over about 0.1 eV, is highest (0.60) at −1.20 eV. It stays above half of that from −2.73 to +0.53 eV, which reaches beyond those 1.5 eV. Within 1.5 eV of the Fermi level it is lowest (0.077) at +1.05 eV."]}, "run_times": {"this_property": ["Our DFT code, r²SCAN single point with density of states (28 atoms, 162 k-points, 640-point k-mesh for the density of states): 4.0 min on 16 vCPUs (Intel Xeon)."]}}